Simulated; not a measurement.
{"formula": "FeNb2O6", "space_group": "Pbcn", "property": "a calculation that gave no result", "of": {"calculation": "a search for hops corrected in HSE06", "settings": {"ion": "Fe", "by": "vacancy", "directions": 1}}, "method": {"name": "a search for hops corrected in HSE06, for the crystal as relaxed in r²SCAN+U (U = 2.5 eV on Fe)", "program": "dft"}, "notes": ["The remaining notes are on the crystal's structure and ground state.", "In our tests on oxides, the gap in r²SCAN with a U missed measured ones by 0.5 eV on average, and was about as often too wide as too narrow.", "r²SCAN+U can choose the wrong magnetic order, or give one to a crystal that really has none."], "caution": "The crystal's structure or ground state is in some doubt; see the notes after the results.", "structure": {"cell": {"a": 14.284, "b": 5.765, "c": 5.051}, "sites": [["Fe", "4c", 0, 0.168, 0.25], ["Nb", "8d", 0.1607, 0.3171, 0.7453], ["O", "8d", 0.0807, 0.1155, 0.8985], ["O", "8d", 0.0966, 0.3987, 0.4234], ["O", "8d", 0.2444, 0.3736, 0.0724]], "relaxed_in": "r²SCAN+U (U = 2.5 eV on Fe)", "starting_structure": "a measured one from the Crystallography Open Database"}, "ground_state": {"method": "r²SCAN+U", "program": "dft", "energy_above_hull_meV_per_atom": 0, "magnetic_order": "antiferromagnetic", "kind_of_order_is_decided_in_this_method": false}, "notes_on_the_results": {"notes": ["No barrier is given for Fe by vacancies, since in the vacancy's supercell, atoms over 4.5 Å from the vacancy ended with their orbitals filled otherwise than in the perfect crystal. The search ran in the learned potential PET-OMat, in a supercell of 72 atoms that repeats every 7.7 Å, with the crystal's lattice held. The vacancy is made by removing Fe²⁺, against a uniform background charge. The lattice is r²SCAN+U's, and HSE06's own could give another barrier. r²SCAN+U by the DFT code ran first, and put the saddle that seems to limit the path at 1.29 eV, with no correction for the cell's size. That isn't HSE06's value. Energies are counted from the vacancy's lowest form, and the potential's values, in the same supercell, are in brackets. Those values and all of the potential's other figures below come from structures that the potential relaxed and DFT didn't. The hop calculated in HSE06 is one of 3.18 Å in the bc plane, with its saddle at 1.08 eV (1.66). The potential's own energies, on structures that it relaxed and DFT didn't, give 1.66 eV in this supercell. Taken as they stand, DFT's give a path along c at 1.08 eV. That figure fails a check, so it may be far off, and doesn't count as a value. For such a defect a potential can be much farther from DFT than for a simple ion in a salt. In the supercell the potential has 1.66 eV for the saddle that limits its own easiest path, and on the same structures, with no atom moved, a second potential, MACE-MPA-0, has 1.64 eV.", "The remaining notes are on the crystal's structure and ground state.", "The magnetic order is undecided, since the lowest states are too close to rank with confidence.", "The gap depends on the order: in r²SCAN+U and on the same k-points, another state, with a net moment of 4.0 μB per formula unit, has a gap that is 0.11 eV narrower."]}, "run_times": {"this_calculation": ["HSE06 single point, 8 runs (spin-polarised): from 39 s (36 atoms, 4 k-points) to 3.6 min (71 atoms, 1 k-point, charged cell) on 16 vCPUs (AMD EPYC), summing to 20 min.", "r²SCAN+U single point, 9 runs (spin-polarised): from 10 s (36 atoms, 4 k-points) to 3.5 min (71 atoms, 1 k-point, charged cell) on 4 vCPUs, summing to 18 min.", "The learned potential PET-OMat, relaxations and nudged elastic bands for a vacancy's hops, then single points of the smaller cell in MACE-MPA-0 (71 atoms, at least 3 paths, minima and saddles relaxed again with 287 atoms): 6.1 min on 16 vCPUs (AMD EPYC).", "The learned potential PET-OMat, finite-difference Hessian to precondition DFT's steps, 2 runs (71 atoms): 57 to 58 s each on 4 vCPUs (AMD EPYC).", "Together these used 8.2 vCPU-hours."]}}